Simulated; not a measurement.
{"step": "NiCl2* + Si* → NiCl* + SiCl*", "covered_by": "Si*, 3 in the cell, or 2.6 a nm²", "face": "NiSi(111)", "about": "Part of a network of reactions for the thermal atomic layer deposition of NiSi on itself. The slab was cut from the crystal at rev-vdW-DF2's lattice (a = 5.156, b = 3.364, c = 5.600 Å), and is 8.2 Å thick, with its lowest 57% of atoms held and Ni and Si outermost. In rev-vdW-DF2 it had the lowest surface energy, by only 1 to 3%, of 39 endings of 9 low-index faces that aren't polar, each in its smallest cell, at chemical potentials midway between those of the film's equilibria with its two neighbouring solids. In rev-vdW-DF2's tests of this slab with Cl, CO and an adatom, a finer k-mesh than the energies' moved an energy of adsorption by up to 0.01 eV (0.8%), a wider cell (where the site was the same) by 0.009 eV (0.7%), and more held layers by 0.03 eV (2.3%), where the percentages are of those energies' mean size.", "method": "Plane-wave PAW DFT in our DFT code. rev-vdW-DF2 made the structures and vibrations, from starts that learned potentials proposed, and r²SCAN+rVV10, optB88-vdW and RPBE are single points on those structures. optB88-vdW is close kin to rev-vdW-DF2, so their agreement shows little. RPBE has no dispersion, so it binds large fragments too weakly, to the slab and to each other. A star marks what is adsorbed. Energies are electronic, with no zero-point energy unless they say so. PET-MAD ran with D3 dispersion. The slab is Ni42Si48, with its lowest 51 atoms held, in a cell of 1.16 nm² by 25 Å, with a dipole correction. Its k-mesh is 2×2 shifted for structures and 3×3 shifted for energies, which are extrapolated from a Gaussian smearing of 0.2 eV. Each energy had a search for lower electronic states. rev-vdW-DF2's also tested for a magnet, and the other methods have spin only where it found one. In a bond or a structure the slab's atoms are marked (s) and the layer's (l), and z is from the slab's highest atom under the layer alone. Atoms count as bonded within 1.22 times the sum of their covalent radii plus 0.1 Å, and hollows of different stacking aren't told apart. Wavenumbers are with the slab held still, so by the reduced mass the stretch of a bond to one of its atoms is too low, by up to about half where that atom is much the lighter. The layer is held still too, so the stretch of a heavy atom's bond to one of its light atoms can be several times too low. The layer serves as the surface. Its atoms stay near their places in the lowest arrangement found in which all touch the slab, and none of the slab's moves by over about 1.8 Å. Each energy is taken against that layer alone. Whatever the equation names is added to the whole layer. Whether such a layer would form, or last at a process's temperature, isn't tested here. Each reactant and product is at its lowest found, in a cell of its own with the whole layer.", "the_layer_alone_in_rev-vdW-DF2": {"copies_by_their_bonds": {"Si to 2 Ni and 3 Si": 3}}, "search": "The learned potential PET-MAD began 18 scans and 40 guesses with the bonds half made, and refined the lowest. DFT tried 2 of its lowest paths, and a lower one may exist. Moves between sites are taken to be faster than the step.", "known_errors": ["Against 15 barriers of small molecules on Ru, Rh, Ir and NiAl, derived from measurements (three are those of functionals that match molecular beams, one of them RPBE), the mean absolute error was 0.41 eV (46% of the mean size) in rev-vdW-DF2, 0.50 (55%) in r²SCAN+rVV10, 0.35 (39%) in optB88-vdW and 0.16 (18%) in RPBE. On average rev-vdW-DF2 put the 7 from the gas 0.56 eV (77%) too low, the 5 splittings on the surface 0.29 eV (31%) too low and the 3 recombinations 0.28 eV (22%) too high. In rev-vdW-DF2, 29 differences between them of over 0.2 eV (0.87 on average) were 58% off, and 86% had the right sign. So rev-vdW-DF2 missed our pass mark (0.2 eV and 25%, with differences under 50% off and 85% right in sign). RPBE met it. Trends between faces are barely tested. No measured case had a halogen, a precursor or a large ligand, or was on Mo or a silicide.", "In all 26 whole reactions that were checked against tabulated enthalpies (of metal halides, carbonyls and RuO₄), all four methods put the way from the gaseous precursor to the film too far uphill, by a mean 1.6 to 1.9 eV a molecule (47% to 57% of the mean size). Their spread doesn't show this error, and how it's shared among the steps is unknown.", "That check is of clean faces. Among spectators only two values were checked, water's binding among O on Ru and CO's barrier to burning among O on Rh (with 0.44 of a layer, against the measured 0.5), and the mean absolute error was 0.18 eV (20% of the mean size) in rev-vdW-DF2, 0.33 (37%) in r²SCAN+rVV10, 0.18 (21%) in optB88-vdW and 0.27 (30%) in RPBE. These are too few for a pass.", "A lower arrangement may exist. A fragment that is no step's reactant has seldom had such a start.", "Of 161 random states and tops on covered faces, a search twice as long from another seed found one lower by over 0.1 eV for 29 (18%), by 1.12 eV at most, and only a higher one for 25. It found one for 1 of the 2 that had none.", "In 14 random cases with no spin in the narrower cells, VASP's r²SCAN+rVV10 gave the saddles' heights over their two ends within 0.008 eV of this program's on average (1.0% of their mean size), and 0.04 eV at worst."], "outcome": "The top is a saddle that was converged on DFT's forces, with a negative curvature along its mode. DFT relaxations from its two sides gave the structures before and after it. Those could stop at 0.05 eV/Å, so either may be a shelf and no true minimum.", "top_above_the_reactants_eV": {"covered": {"rev-vdW-DF2": 0.44, "r²SCAN+rVV10": 0.45, "optB88-vdW": 0.42, "RPBE": 0.43, "range": "0.03 eV, 7% of their mean size (0.03 eV without RPBE)"}, "clean": {"rev-vdW-DF2": 0.55, "r²SCAN+rVV10": 0.68, "optB88-vdW": 0.5, "RPBE": 0.49}}, "rise_of_the_top_from_the_clean_face_eV": {"rev-vdW-DF2": 1.22, "r²SCAN+rVV10": 1.54, "optB88-vdW": 1.13, "RPBE": 1.28, "range": "0.41 eV, 32% of their mean size (0.41 eV without RPBE)", "signs": "agree"}, "rates": {"about": "By transition-state theory, at kT/h over the highest in free energy of the top and the two sides, with no tunnelling, diffusion or count of equivalent paths. Where two fragments meet, a constant is per site, and is to be multiplied by both coverages. The adsorbate's atoms vibrate harmonically on a rigid slab, with imaginary modes and those under 50 cm⁻¹ raised to that, which understates the entropy of what is loosely bound. They leave out the layer's own vibrations and the entropy of its arrangements. The products apart have no energy here, so no rise to them is counted.", "°C": [200, 300, 400], "forward": {"rev-vdW-DF2_zero_point_change_to_the_top_eV": -0.01, "rev-vdW-DF2_prefactor_over_the_top_at_300_°C_per_s": "3.4e+12", "log10_rate_constant_per_s": {"rev-vdW-DF2": [7.9, 8.7, 9.3], "r²SCAN+rVV10": [7.8, 8.7, 9.2], "optB88-vdW": [8.2, 8.9, 9.5], "RPBE": [8.0, 8.8, 9.3], "range": [0.4, 0.2, 0.3], "range_without_RPBE": [0.4, 0.2, 0.3]}}}, "in_rev-vdW-DF2": {"apart": {"NiCl2*": "Ni to 4 Si; Cl to 1 Si (×2)", "Si*": "Si to 1 Ni and 4 Si", "NiCl*": "Ni to 4 Si; Cl to 1 Si"}, "along_the_path": {"before": {"eV_against_the_top_on_the_structures_mesh": -0.09, "parting_Ni1–Cl2_Å": 2.45, "forming_Cl2–Si4_Å": 4.17, "bonded": "Ni to 1 Ni and 3 Si; Cl to 1 Si (×2); Si to 1 Ni and 3 Si"}, "top": {"eV_against_the_top_on_the_structures_mesh": 0.0, "parting_Ni1–Cl2_Å": 2.25, "forming_Cl2–Si4_Å": 3.25, "bonded": "Ni to 1 Ni and 3 Si; Cl to 1 Si; Si to 1 Ni and 3 Si"}, "after": {"eV_against_the_top_on_the_structures_mesh": -0.7, "parting_Ni1–Cl2_Å": 4.39, "forming_Cl2–Si4_Å": 2.08, "bonded": "Ni to 1 Ni and 4 Si; Cl to 1 Si; Si to 1 Ni and 3 Si"}}, "at_the_top": {"bonds_to_the_slab_Å": {"Ni1–Si(s)": [2.21, 2.29, 2.33], "Ni1–Ni(s)": [2.68], "Cl3–Si(l)": [2.17], "Si4–Si(s)": [2.41, 2.56], "Si4–Si(l)": [2.53], "Si4–Ni(s)": [2.67]}, "own_bonds_Å": {"Ni1–Cl2": 2.25, "Ni1–Cl3": 2.44}, "bader_charge_e": -0.99, "bader_charges_e": {"Ni1": -0.11, "Cl2": -0.56, "Cl3": -0.67, "Si4": 0.34}, "work_function_eV": {"the_layer_alone": 4.85, "with_it": 5.32}, "wavenumbers_cm-1": "50i 79 84 119 131 148 152 165 214 250 283 289", "structure_Å": "Ni1 0.00 0.00 0.97; Cl2 -0.45 1.43 2.65; Cl3 -0.34 -1.96 2.39; Si4 -3.49 1.07 1.57; Si(s) -1.02 -1.11 -0.80; Ni(s) -1.93 1.02 -0.59; Si(s) 0.27 1.70 -0.42; Si(s) 1.92 -0.34 -0.22; Si(l) -0.34 -3.03 0.51; Si(s) -3.35 2.86 -0.25; Si(s) -3.38 -0.72 -0.04; Si(l) -5.67 0.30 0.55"}}, "notes": ["The equation's Si* is a further atom on the whole layer, which is often bound more weakly than the layer's own, and its coverage isn't the layer's. Handing the same piece to the layer's own atoms is another step, the plain splitting."], "doubts": ["Some of these results are doubtful; see the notes after them."], "notes_on_the_results": {"doubts": ["On PET-MAD 31 of 112 starts of NiCl2* broke up, so it may split as it lands. Its state is only the lowest that stayed whole.", "On PET-MAD 30 of 112 starts of NiCl2* on the clean face broke up, so it may split as it lands. Its state is only the lowest that stayed whole."]}, "run_times": ["a search for a fragment's layers with the learned potential PET-MAD (111 atoms): 1,681 s on 16 vCPUs (AMD EPYC).", "anneals by molecular dynamics, and relaxations with a learned potential, and not DFT (93 atoms): 109 s on one shared H100.", "relaxations with a learned potential, and not DFT (93 atoms): 1 s on one shared H100.", "rev-vdW-DF2 relaxation of a slab in our DFT code, 3 runs (93 atoms): 56 to 85 s each on 16 vCPUs (AMD EPYC, Intel Xeon).", "rev-vdW-DF2 single point on a slab in our DFT code, with a search for lower electronic states, 3 runs (93 to 97 atoms): 19 to 809 s each on 16 vCPUs (AMD EPYC, Intel Xeon).", "a search for a fragment's poses with the learned potential PET-MAD (96 atoms): 874 s on 16 vCPUs (AMD EPYC).", "a search for a step's saddles with the learned potential PET-MAD (97 atoms): 1,666 s on 16 vCPUs (AMD EPYC).", "rev-vdW-DF2 search for a saddle and its ends in our DFT code, with the learned potential PET-MAD choosing the steps (97 atoms): 1,638 s on 16 vCPUs (Intel Xeon).", "r²SCAN+rVV10 single point on a slab in our DFT code, with a search for lower electronic states, 2 runs (93 to 97 atoms): 116 to 242 s each on 16 vCPUs (AMD EPYC, Intel Xeon).", "optB88-vdW single point on a slab in our DFT code, with a search for lower electronic states, 2 runs (93 to 97 atoms): 39 to 68 s each on 16 vCPUs (AMD EPYC, Intel Xeon).", "RPBE single point on a slab in our DFT code, with a search for lower electronic states, 2 runs (93 to 97 atoms): 47 to 65 s each on 16 vCPUs (AMD EPYC).", "rev-vdW-DF2 force constants of an adsorbate by finite differences in our DFT code (97 atoms): 507 s on 16 vCPUs (Intel Xeon)."]}